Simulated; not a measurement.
{"series": "XPS shifts: oxygen vacancies in amorphous In–Ga–Zn oxides with Ga:Zn = 1:3", "what_changes": "In's share of the cations, and the rate of cooling where the members' names differ in it", "about": "These values are gathered from the members' own records, and the series may have further members that aren't given here. A pair of members is compared in the methods that have both. The methods disagree on it if two put it in opposite orders, each by more than any stated margin, and it's otherwise too close to tell if one is within that margin. Signs are counted likewise. A percentage is null where the mean size is within the margin. Agreement between methods doesn't show that they're right.", "quantities": [{"quantity": "the mean over a film of the Ga 2p shift of a metal with a share of the trapped electrons at charge 0, with the hole, in eV", "methods_and_checks": ["Plane-wave PAW DFT in VASP 6.6.1, with the potentials In_d, Ga_d_GW, Zn, O and H, at 450 eV, in a periodic amorphous cell of about 72 metal atoms, made self-consistent at the one k-point (¼, ¼, ¼). Each run begins with a rough one in PBEsol, which in a charged cell gives a BRMIX warning, as it starts from neutral atoms. Every run is a single point at a structure that r²SCAN relaxed in our DFT code, in a cell that a learned potential had quenched. A defect's structure is a minimum from a search about one site. It needn't be the lowest there, nor its charge the stable one. The cell has one defect for about 100 O, and a uniform background cancels any charge. Its O are matched to the perfect film's by the least movement, which also names any vacant site, and a distance from the defect is from the nearest of that site and its H. r²SCAN and LAK are meta-GGAs, and HSE06 is a screened hybrid. A shift is a core electron's binding energy, as XPS sees it, less its element's mean in the perfect cell. An initial-state shift has no hole, and is that of the depth of r²SCAN's 1s level, for the metals too. A shift with the hole comes from the cost in total energy of taking an electron from one atom's O 1s, In 3d, Ga 2p or Zn 2p shell and out of the cell, while the valence electrons relax, without spin, and the atoms and the other core electrons are held. That cost less the 1s level's depth is set against its mean over eight O, or two atoms of that metal, drawn at random from the perfect cell, and the difference is added to the initial-state shift. A defect's cell is aligned with the perfect one on the levels of the half of the atoms that lie furthest from the defect. The atoms described are any hydroxyl's O, the nearest metal to any H on metal and, where electrons are trapped, the nearby metal or pair of metals whose spheres gain most s electrons in r²SCAN. Beside an H, those must also match the metals that hold the electrons in our DFT code. If that leaves no O or no metal, the most changed one is added, which is that within 4 Å whose 1s level the defect moves most, up or down. In, Ga and Zn count as bonded to O within 2.65, 2.35 and 2.5 Å, and to H within 2.45, 2.2 and 2.25, and H to O within 1.3. An initial-state shift can have the wrong sign beside a defect: in our first 450 or so defects, r²SCAN's hole added 0.4 to 1.0 eV at a hydroxyl, and took 0.3 to 1.0 eV from a metal with trapped electrons, 0.2 ± 0.1 from a hydride's metal and 0.1 ± 0.2 from an O beside a vacancy. Beside a charged defect that was alone, with no free carriers, the shifts would be roughly 0.2 eV higher for each positive charge and lower for each negative one, which can be 100% of them, and that isn't added. The few drawn atoms leave the zero of the shifts with a hole unsure by about 0.04 eV, or 8% of a shift of 0.5 eV. In five defects' cells, a cutoff of 600 eV or four k-points moved r²SCAN's shifts by at most 0.01 eV, or 2% of their mean size. Between gases, such shifts were within about 5% of those of PySCF with all electrons, though each metal had only two or three gases. No larger cell was tried, and no second code has repeated a film. Against hydroxyls' measured O 1s shifts in eight crystalline hydroxides and oxyhydroxides, r²SCAN's were 14% (0.16 eV) off on average, mostly too small, which passes our bar of 25%. LAK's and HSE06's were 12% off. In amorphous InGaZnO₄, ZnGa₂O₄ and ZnAl₂O₄, seven separations of O 1s from a metal's line, less the same in that metal's own oxide, were 92% (0.23 eV) off in r²SCAN, which misses that bar, though the sources themselves scatter by 0.1 to 0.3 eV. The shifts of metal–metal bonds in GaSe and InSe had the right sign and were 33% too small, but are too few for a test. No shift at a vacancy or a hydride was checked. Sites with no such form, which can be most of them, give no value. Two sites that lead to one form count once, and a quantity is over those that have it in all its methods. The methods share their atoms, so they can agree on a difference that is only the sample's scatter."], "members": [{"member": "In:Ga:Zn = 2:1:3, cooled at 10 K/ps", "note": "Over 7 values, with a standard error of about 0.13. In 2, the form is shallow in r²SCAN, and may ionise in a larger cell.", "r²SCAN": -0.6, "LAK": -0.65, "HSE06": -0.67}, {"member": "In:Ga:Zn = 5:1:3, cooled at 10 K/ps", "note": "Over 5 values, with a standard error of about 0.16.", "r²SCAN": -0.35, "LAK": -0.35, "HSE06": -0.38}], "agreement": {"margin": 0.23, "all methods": {"on_each_member's_sign": {"agree": 2, "disagree": 0}, "on_each_pair's_order": {"agree": 1, "disagree": 0}}, "LAK against r²SCAN": {"on_each_member's_sign": {"agree": 2, "disagree": 0}, "on_each_pair's_order": {"agree": 1, "disagree": 0}, "mean_difference": -0.025, "mean_absolute_difference_as_percent_of_the_mean_size": 5.3, "mean_absolute_difference_in_changes_between_members_as_percent_of_their_mean_size": 20.0}, "HSE06 against r²SCAN": {"on_each_member's_sign": {"agree": 2, "disagree": 0}, "on_each_pair's_order": {"agree": 1, "disagree": 0}, "mean_difference": -0.05, "mean_absolute_difference_as_percent_of_the_mean_size": 10.5, "mean_absolute_difference_in_changes_between_members_as_percent_of_their_mean_size": 16.0}}}, {"quantity": "the mean over a film of the In 3d shift of a metal with a share of the trapped electrons at charge 0, with the hole, in eV", "methods_and_checks": ["Plane-wave PAW DFT in VASP 6.6.1, with the potentials In_d, Ga_d_GW, Zn, O and H, at 450 eV, in a periodic amorphous cell of about 72 metal atoms, made self-consistent at the one k-point (¼, ¼, ¼). Each run begins with a rough one in PBEsol, which in a charged cell gives a BRMIX warning, as it starts from neutral atoms. Every run is a single point at a structure that r²SCAN relaxed in our DFT code, in a cell that a learned potential had quenched. A defect's structure is a minimum from a search about one site. It needn't be the lowest there, nor its charge the stable one. The cell has one defect for about 100 O, and a uniform background cancels any charge. Its O are matched to the perfect film's by the least movement, which also names any vacant site, and a distance from the defect is from the nearest of that site and its H. r²SCAN and LAK are meta-GGAs, and HSE06 is a screened hybrid. A shift is a core electron's binding energy, as XPS sees it, less its element's mean in the perfect cell. An initial-state shift has no hole, and is that of the depth of r²SCAN's 1s level, for the metals too. A shift with the hole comes from the cost in total energy of taking an electron from one atom's O 1s, In 3d, Ga 2p or Zn 2p shell and out of the cell, while the valence electrons relax, without spin, and the atoms and the other core electrons are held. That cost less the 1s level's depth is set against its mean over eight O, or two atoms of that metal, drawn at random from the perfect cell, and the difference is added to the initial-state shift. A defect's cell is aligned with the perfect one on the levels of the half of the atoms that lie furthest from the defect. The atoms described are any hydroxyl's O, the nearest metal to any H on metal and, where electrons are trapped, the nearby metal or pair of metals whose spheres gain most s electrons in r²SCAN. Beside an H, those must also match the metals that hold the electrons in our DFT code. If that leaves no O or no metal, the most changed one is added, which is that within 4 Å whose 1s level the defect moves most, up or down. In, Ga and Zn count as bonded to O within 2.65, 2.35 and 2.5 Å, and to H within 2.45, 2.2 and 2.25, and H to O within 1.3. An initial-state shift can have the wrong sign beside a defect: in our first 450 or so defects, r²SCAN's hole added 0.4 to 1.0 eV at a hydroxyl, and took 0.3 to 1.0 eV from a metal with trapped electrons, 0.2 ± 0.1 from a hydride's metal and 0.1 ± 0.2 from an O beside a vacancy. Beside a charged defect that was alone, with no free carriers, the shifts would be roughly 0.2 eV higher for each positive charge and lower for each negative one, which can be 100% of them, and that isn't added. The few drawn atoms leave the zero of the shifts with a hole unsure by about 0.04 eV, or 8% of a shift of 0.5 eV. In five defects' cells, a cutoff of 600 eV or four k-points moved r²SCAN's shifts by at most 0.01 eV, or 2% of their mean size. Between gases, such shifts were within about 5% of those of PySCF with all electrons, though each metal had only two or three gases. No larger cell was tried, and no second code has repeated a film. Against hydroxyls' measured O 1s shifts in eight crystalline hydroxides and oxyhydroxides, r²SCAN's were 14% (0.16 eV) off on average, mostly too small, which passes our bar of 25%. LAK's and HSE06's were 12% off. In amorphous InGaZnO₄, ZnGa₂O₄ and ZnAl₂O₄, seven separations of O 1s from a metal's line, less the same in that metal's own oxide, were 92% (0.23 eV) off in r²SCAN, which misses that bar, though the sources themselves scatter by 0.1 to 0.3 eV. The shifts of metal–metal bonds in GaSe and InSe had the right sign and were 33% too small, but are too few for a test. No shift at a vacancy or a hydride was checked. Sites with no such form, which can be most of them, give no value. Two sites that lead to one form count once, and a quantity is over those that have it in all its methods. The methods share their atoms, so they can agree on a difference that is only the sample's scatter."], "members": [{"member": "In:Ga:Zn = 2:1:3, cooled at 10 K/ps", "note": "Over 24 values, with a standard error of about 0.05. In 5, the form leaves a lasting rearrangement of the film. In 7, the form is shallow in r²SCAN, and may ionise in a larger cell."}, {"member": "In:Ga:Zn = 5:1:3, cooled at 10 K/ps", "note": "Over 22 values, with a standard error of about 0.05. In 7, the form is shallow in r²SCAN, and may ionise in a larger cell. In 2, the form relaxes to another structure in HSE06.", "r²SCAN": -0.26, "LAK": -0.27, "HSE06": -0.31}]}, {"quantity": "the mean over a film of the In 3d shift of the most changed metal within 4 Å at charge +2, with the hole, in eV", "methods_and_checks": ["Plane-wave PAW DFT in VASP 6.6.1, with the potentials In_d, Ga_d_GW, Zn, O and H, at 450 eV, in a periodic amorphous cell of about 72 metal atoms, made self-consistent at the one k-point (¼, ¼, ¼). Each run begins with a rough one in PBEsol, which in a charged cell gives a BRMIX warning, as it starts from neutral atoms. Every run is a single point at a structure that r²SCAN relaxed in our DFT code, in a cell that a learned potential had quenched. A defect's structure is a minimum from a search about one site. It needn't be the lowest there, nor its charge the stable one. The cell has one defect for about 100 O, and a uniform background cancels any charge. Its O are matched to the perfect film's by the least movement, which also names any vacant site, and a distance from the defect is from the nearest of that site and its H. r²SCAN and LAK are meta-GGAs, and HSE06 is a screened hybrid. A shift is a core electron's binding energy, as XPS sees it, less its element's mean in the perfect cell. An initial-state shift has no hole, and is that of the depth of r²SCAN's 1s level, for the metals too. A shift with the hole comes from the cost in total energy of taking an electron from one atom's O 1s, In 3d, Ga 2p or Zn 2p shell and out of the cell, while the valence electrons relax, without spin, and the atoms and the other core electrons are held. That cost less the 1s level's depth is set against its mean over eight O, or two atoms of that metal, drawn at random from the perfect cell, and the difference is added to the initial-state shift. A defect's cell is aligned with the perfect one on the levels of the half of the atoms that lie furthest from the defect. The atoms described are any hydroxyl's O, the nearest metal to any H on metal and, where electrons are trapped, the nearby metal or pair of metals whose spheres gain most s electrons in r²SCAN. Beside an H, those must also match the metals that hold the electrons in our DFT code. If that leaves no O or no metal, the most changed one is added, which is that within 4 Å whose 1s level the defect moves most, up or down. In, Ga and Zn count as bonded to O within 2.65, 2.35 and 2.5 Å, and to H within 2.45, 2.2 and 2.25, and H to O within 1.3. An initial-state shift can have the wrong sign beside a defect: in our first 450 or so defects, r²SCAN's hole added 0.4 to 1.0 eV at a hydroxyl, and took 0.3 to 1.0 eV from a metal with trapped electrons, 0.2 ± 0.1 from a hydride's metal and 0.1 ± 0.2 from an O beside a vacancy. Beside a charged defect that was alone, with no free carriers, the shifts would be roughly 0.2 eV higher for each positive charge and lower for each negative one, which can be 100% of them, and that isn't added. The few drawn atoms leave the zero of the shifts with a hole unsure by about 0.04 eV, or 8% of a shift of 0.5 eV. In five defects' cells, a cutoff of 600 eV or four k-points moved r²SCAN's shifts by at most 0.01 eV, or 2% of their mean size. Between gases, such shifts were within about 5% of those of PySCF with all electrons, though each metal had only two or three gases. No larger cell was tried, and no second code has repeated a film. Against hydroxyls' measured O 1s shifts in eight crystalline hydroxides and oxyhydroxides, r²SCAN's were 14% (0.16 eV) off on average, mostly too small, which passes our bar of 25%. LAK's and HSE06's were 12% off. In amorphous InGaZnO₄, ZnGa₂O₄ and ZnAl₂O₄, seven separations of O 1s from a metal's line, less the same in that metal's own oxide, were 92% (0.23 eV) off in r²SCAN, which misses that bar, though the sources themselves scatter by 0.1 to 0.3 eV. The shifts of metal–metal bonds in GaSe and InSe had the right sign and were 33% too small, but are too few for a test. No shift at a vacancy or a hydride was checked. Sites with no such form, which can be most of them, give no value. Two sites that lead to one form count once, and a quantity is over those that have it in all its methods. The methods share their atoms, so they can agree on a difference that is only the sample's scatter."], "members": [{"member": "In:Ga:Zn = 2:1:3, cooled at 10 K/ps", "note": "Over 13 values, with a standard error of about 0.10. In 1, the form lies over another that a wider search found at its site. In 2, the form leaves a lasting rearrangement of the film.", "r²SCAN": 0.35, "LAK": 0.34}, {"member": "In:Ga:Zn = 5:1:3, cooled at 10 K/ps", "note": "Over 13 values, with a standard error of about 0.08. In 4, the form leaves a lasting rearrangement of the film. In 1, the form relaxes to another structure in HSE06. In 4, the form lies over another that a wider search found at its site.", "r²SCAN": 0.34, "LAK": 0.34, "HSE06": 0.39}]}, {"quantity": "the mean over a film of the O 1s shift of the most changed O within 4 Å at charge +2, with the hole, in eV", "methods_and_checks": ["Plane-wave PAW DFT in VASP 6.6.1, with the potentials In_d, Ga_d_GW, Zn, O and H, at 450 eV, in a periodic amorphous cell of about 72 metal atoms, made self-consistent at the one k-point (¼, ¼, ¼). Each run begins with a rough one in PBEsol, which in a charged cell gives a BRMIX warning, as it starts from neutral atoms. Every run is a single point at a structure that r²SCAN relaxed in our DFT code, in a cell that a learned potential had quenched. A defect's structure is a minimum from a search about one site. It needn't be the lowest there, nor its charge the stable one. The cell has one defect for about 100 O, and a uniform background cancels any charge. Its O are matched to the perfect film's by the least movement, which also names any vacant site, and a distance from the defect is from the nearest of that site and its H. r²SCAN and LAK are meta-GGAs, and HSE06 is a screened hybrid. A shift is a core electron's binding energy, as XPS sees it, less its element's mean in the perfect cell. An initial-state shift has no hole, and is that of the depth of r²SCAN's 1s level, for the metals too. A shift with the hole comes from the cost in total energy of taking an electron from one atom's O 1s, In 3d, Ga 2p or Zn 2p shell and out of the cell, while the valence electrons relax, without spin, and the atoms and the other core electrons are held. That cost less the 1s level's depth is set against its mean over eight O, or two atoms of that metal, drawn at random from the perfect cell, and the difference is added to the initial-state shift. A defect's cell is aligned with the perfect one on the levels of the half of the atoms that lie furthest from the defect. The atoms described are any hydroxyl's O, the nearest metal to any H on metal and, where electrons are trapped, the nearby metal or pair of metals whose spheres gain most s electrons in r²SCAN. Beside an H, those must also match the metals that hold the electrons in our DFT code. If that leaves no O or no metal, the most changed one is added, which is that within 4 Å whose 1s level the defect moves most, up or down. In, Ga and Zn count as bonded to O within 2.65, 2.35 and 2.5 Å, and to H within 2.45, 2.2 and 2.25, and H to O within 1.3. An initial-state shift can have the wrong sign beside a defect: in our first 450 or so defects, r²SCAN's hole added 0.4 to 1.0 eV at a hydroxyl, and took 0.3 to 1.0 eV from a metal with trapped electrons, 0.2 ± 0.1 from a hydride's metal and 0.1 ± 0.2 from an O beside a vacancy. Beside a charged defect that was alone, with no free carriers, the shifts would be roughly 0.2 eV higher for each positive charge and lower for each negative one, which can be 100% of them, and that isn't added. The few drawn atoms leave the zero of the shifts with a hole unsure by about 0.04 eV, or 8% of a shift of 0.5 eV. In five defects' cells, a cutoff of 600 eV or four k-points moved r²SCAN's shifts by at most 0.01 eV, or 2% of their mean size. Between gases, such shifts were within about 5% of those of PySCF with all electrons, though each metal had only two or three gases. No larger cell was tried, and no second code has repeated a film. Against hydroxyls' measured O 1s shifts in eight crystalline hydroxides and oxyhydroxides, r²SCAN's were 14% (0.16 eV) off on average, mostly too small, which passes our bar of 25%. LAK's and HSE06's were 12% off. In amorphous InGaZnO₄, ZnGa₂O₄ and ZnAl₂O₄, seven separations of O 1s from a metal's line, less the same in that metal's own oxide, were 92% (0.23 eV) off in r²SCAN, which misses that bar, though the sources themselves scatter by 0.1 to 0.3 eV. The shifts of metal–metal bonds in GaSe and InSe had the right sign and were 33% too small, but are too few for a test. No shift at a vacancy or a hydride was checked. Sites with no such form, which can be most of them, give no value. Two sites that lead to one form count once, and a quantity is over those that have it in all its methods. The methods share their atoms, so they can agree on a difference that is only the sample's scatter."], "members": [{"member": "In:Ga:Zn = 2:1:3, cooled at 10 K/ps", "note": "Over 30 values, with a standard error of about 0.08. In 10, the form leaves a lasting rearrangement of the film. In 6, the form lies over another that a wider search found at its site.", "r²SCAN": 0.34, "LAK": 0.35, "HSE06": 0.36}, {"member": "In:Ga:Zn = 5:1:3, cooled at 10 K/ps", "note": "Over 27 values, with a standard error of about 0.08. In 13, the form leaves a lasting rearrangement of the film. In 1, the form relaxes to another structure in HSE06. In 7, the form lies over another that a wider search found at its site.", "r²SCAN": 0.2, "LAK": 0.21, "HSE06": 0.22}], "agreement": {"margin": 0.11, "all methods": {"on_each_member's_sign": {"agree": 2, "disagree": 0}, "on_each_pair's_order": {"agree": 1, "disagree": 0}}, "LAK against r²SCAN": {"on_each_member's_sign": {"agree": 2, "disagree": 0}, "on_each_pair's_order": {"agree": 1, "disagree": 0}, "mean_difference": 0.01, "mean_absolute_difference_as_percent_of_the_mean_size": 3.7, "mean_absolute_difference_in_changes_between_members_as_percent_of_their_mean_size": 0.0}, "HSE06 against r²SCAN": {"on_each_member's_sign": {"agree": 2, "disagree": 0}, "on_each_pair's_order": {"agree": 1, "disagree": 0}, "mean_difference": 0.02, "mean_absolute_difference_as_percent_of_the_mean_size": 7.4, "mean_absolute_difference_in_changes_between_members_as_percent_of_their_mean_size": 0.0}}}, {"quantity": "the mean over a film of the O 1s shift of the most changed O within 4 Å at charge 0, with the hole, in eV", "methods_and_checks": ["Plane-wave PAW DFT in VASP 6.6.1, with the potentials In_d, Ga_d_GW, Zn, O and H, at 450 eV, in a periodic amorphous cell of about 72 metal atoms, made self-consistent at the one k-point (¼, ¼, ¼). Each run begins with a rough one in PBEsol, which in a charged cell gives a BRMIX warning, as it starts from neutral atoms. Every run is a single point at a structure that r²SCAN relaxed in our DFT code, in a cell that a learned potential had quenched. A defect's structure is a minimum from a search about one site. It needn't be the lowest there, nor its charge the stable one. The cell has one defect for about 100 O, and a uniform background cancels any charge. Its O are matched to the perfect film's by the least movement, which also names any vacant site, and a distance from the defect is from the nearest of that site and its H. r²SCAN and LAK are meta-GGAs, and HSE06 is a screened hybrid. A shift is a core electron's binding energy, as XPS sees it, less its element's mean in the perfect cell. An initial-state shift has no hole, and is that of the depth of r²SCAN's 1s level, for the metals too. A shift with the hole comes from the cost in total energy of taking an electron from one atom's O 1s, In 3d, Ga 2p or Zn 2p shell and out of the cell, while the valence electrons relax, without spin, and the atoms and the other core electrons are held. That cost less the 1s level's depth is set against its mean over eight O, or two atoms of that metal, drawn at random from the perfect cell, and the difference is added to the initial-state shift. A defect's cell is aligned with the perfect one on the levels of the half of the atoms that lie furthest from the defect. The atoms described are any hydroxyl's O, the nearest metal to any H on metal and, where electrons are trapped, the nearby metal or pair of metals whose spheres gain most s electrons in r²SCAN. Beside an H, those must also match the metals that hold the electrons in our DFT code. If that leaves no O or no metal, the most changed one is added, which is that within 4 Å whose 1s level the defect moves most, up or down. In, Ga and Zn count as bonded to O within 2.65, 2.35 and 2.5 Å, and to H within 2.45, 2.2 and 2.25, and H to O within 1.3. An initial-state shift can have the wrong sign beside a defect: in our first 450 or so defects, r²SCAN's hole added 0.4 to 1.0 eV at a hydroxyl, and took 0.3 to 1.0 eV from a metal with trapped electrons, 0.2 ± 0.1 from a hydride's metal and 0.1 ± 0.2 from an O beside a vacancy. Beside a charged defect that was alone, with no free carriers, the shifts would be roughly 0.2 eV higher for each positive charge and lower for each negative one, which can be 100% of them, and that isn't added. The few drawn atoms leave the zero of the shifts with a hole unsure by about 0.04 eV, or 8% of a shift of 0.5 eV. In five defects' cells, a cutoff of 600 eV or four k-points moved r²SCAN's shifts by at most 0.01 eV, or 2% of their mean size. Between gases, such shifts were within about 5% of those of PySCF with all electrons, though each metal had only two or three gases. No larger cell was tried, and no second code has repeated a film. Against hydroxyls' measured O 1s shifts in eight crystalline hydroxides and oxyhydroxides, r²SCAN's were 14% (0.16 eV) off on average, mostly too small, which passes our bar of 25%. LAK's and HSE06's were 12% off. In amorphous InGaZnO₄, ZnGa₂O₄ and ZnAl₂O₄, seven separations of O 1s from a metal's line, less the same in that metal's own oxide, were 92% (0.23 eV) off in r²SCAN, which misses that bar, though the sources themselves scatter by 0.1 to 0.3 eV. The shifts of metal–metal bonds in GaSe and InSe had the right sign and were 33% too small, but are too few for a test. No shift at a vacancy or a hydride was checked. Sites with no such form, which can be most of them, give no value. Two sites that lead to one form count once, and a quantity is over those that have it in all its methods. The methods share their atoms, so they can agree on a difference that is only the sample's scatter."], "members": [{"member": "In:Ga:Zn = 2:1:3, cooled at 10 K/ps", "note": "Over 27 values, with a standard error of about 0.09. In 5, the form leaves a lasting rearrangement of the film. In 7, the form is shallow in r²SCAN, and may ionise in a larger cell.", "r²SCAN": -0.14, "LAK": -0.16, "HSE06": -0.16}, {"member": "In:Ga:Zn = 5:1:3, cooled at 10 K/ps", "note": "Over 21 values, with a standard error of about 0.08. In 5, the form is shallow in r²SCAN, and may ionise in a larger cell. In 3, the form relaxes to another structure in HSE06.", "r²SCAN": -0.15, "LAK": -0.16, "HSE06": -0.17}], "agreement": {"margin": 0.12, "all methods": {"on_each_member's_sign": {"agree": 2, "disagree": 0}, "on_each_pair's_order": {"agree": 0, "disagree": 0, "too_close_to_tell": 1}}, "LAK against r²SCAN": {"on_each_member's_sign": {"agree": 2, "disagree": 0}, "on_each_pair's_order": {"agree": 0, "disagree": 0, "too_close_to_tell": 1}, "mean_difference": -0.015, "mean_absolute_difference_as_percent_of_the_mean_size": 10.3, "mean_absolute_difference_in_changes_between_members_as_percent_of_their_mean_size": null}, "HSE06 against r²SCAN": {"on_each_member's_sign": {"agree": 2, "disagree": 0}, "on_each_pair's_order": {"agree": 0, "disagree": 0, "too_close_to_tell": 1}, "mean_difference": -0.02, "mean_absolute_difference_as_percent_of_the_mean_size": 13.8, "mean_absolute_difference_in_changes_between_members_as_percent_of_their_mean_size": null}}}, {"quantity": "the mean over a film of the Zn 2p shift of a metal with a share of the trapped electrons at charge 0, with the hole, in eV", "methods_and_checks": ["Plane-wave PAW DFT in VASP 6.6.1, with the potentials In_d, Ga_d_GW, Zn, O and H, at 450 eV, in a periodic amorphous cell of about 72 metal atoms, made self-consistent at the one k-point (¼, ¼, ¼). Each run begins with a rough one in PBEsol, which in a charged cell gives a BRMIX warning, as it starts from neutral atoms. Every run is a single point at a structure that r²SCAN relaxed in our DFT code, in a cell that a learned potential had quenched. A defect's structure is a minimum from a search about one site. It needn't be the lowest there, nor its charge the stable one. The cell has one defect for about 100 O, and a uniform background cancels any charge. Its O are matched to the perfect film's by the least movement, which also names any vacant site, and a distance from the defect is from the nearest of that site and its H. r²SCAN and LAK are meta-GGAs, and HSE06 is a screened hybrid. A shift is a core electron's binding energy, as XPS sees it, less its element's mean in the perfect cell. An initial-state shift has no hole, and is that of the depth of r²SCAN's 1s level, for the metals too. A shift with the hole comes from the cost in total energy of taking an electron from one atom's O 1s, In 3d, Ga 2p or Zn 2p shell and out of the cell, while the valence electrons relax, without spin, and the atoms and the other core electrons are held. That cost less the 1s level's depth is set against its mean over eight O, or two atoms of that metal, drawn at random from the perfect cell, and the difference is added to the initial-state shift. A defect's cell is aligned with the perfect one on the levels of the half of the atoms that lie furthest from the defect. The atoms described are any hydroxyl's O, the nearest metal to any H on metal and, where electrons are trapped, the nearby metal or pair of metals whose spheres gain most s electrons in r²SCAN. Beside an H, those must also match the metals that hold the electrons in our DFT code. If that leaves no O or no metal, the most changed one is added, which is that within 4 Å whose 1s level the defect moves most, up or down. In, Ga and Zn count as bonded to O within 2.65, 2.35 and 2.5 Å, and to H within 2.45, 2.2 and 2.25, and H to O within 1.3. An initial-state shift can have the wrong sign beside a defect: in our first 450 or so defects, r²SCAN's hole added 0.4 to 1.0 eV at a hydroxyl, and took 0.3 to 1.0 eV from a metal with trapped electrons, 0.2 ± 0.1 from a hydride's metal and 0.1 ± 0.2 from an O beside a vacancy. Beside a charged defect that was alone, with no free carriers, the shifts would be roughly 0.2 eV higher for each positive charge and lower for each negative one, which can be 100% of them, and that isn't added. The few drawn atoms leave the zero of the shifts with a hole unsure by about 0.04 eV, or 8% of a shift of 0.5 eV. In five defects' cells, a cutoff of 600 eV or four k-points moved r²SCAN's shifts by at most 0.01 eV, or 2% of their mean size. Between gases, such shifts were within about 5% of those of PySCF with all electrons, though each metal had only two or three gases. No larger cell was tried, and no second code has repeated a film. Against hydroxyls' measured O 1s shifts in eight crystalline hydroxides and oxyhydroxides, r²SCAN's were 14% (0.16 eV) off on average, mostly too small, which passes our bar of 25%. LAK's and HSE06's were 12% off. In amorphous InGaZnO₄, ZnGa₂O₄ and ZnAl₂O₄, seven separations of O 1s from a metal's line, less the same in that metal's own oxide, were 92% (0.23 eV) off in r²SCAN, which misses that bar, though the sources themselves scatter by 0.1 to 0.3 eV. The shifts of metal–metal bonds in GaSe and InSe had the right sign and were 33% too small, but are too few for a test. No shift at a vacancy or a hydride was checked. Sites with no such form, which can be most of them, give no value. Two sites that lead to one form count once, and a quantity is over those that have it in all its methods. The methods share their atoms, so they can agree on a difference that is only the sample's scatter."], "members": [{"member": "In:Ga:Zn = 2:1:3, cooled at 10 K/ps", "note": "Over 7 values, with a standard error of about 0.09. In 1, the form is shallow in r²SCAN, and may ionise in a larger cell. In 2, the form leaves a lasting rearrangement of the film.", "r²SCAN": 0.13, "LAK": 0.07, "HSE06": 0.09}, {"member": "In:Ga:Zn = 5:1:3, cooled at 10 K/ps", "note": "Over 7 values, with a standard error of about 0.09. In 2, the form is shallow in r²SCAN, and may ionise in a larger cell. In 1, the form relaxes to another structure in HSE06.", "r²SCAN": 0.09, "LAK": 0.05, "HSE06": 0.03}], "agreement": {"margin": 0.13, "all methods": {"on_each_member's_sign": {"agree": 0, "disagree": 0, "too_close_to_tell": 2}, "on_each_pair's_order": {"agree": 0, "disagree": 0, "too_close_to_tell": 1}}, "LAK against r²SCAN": {"on_each_member's_sign": {"agree": 0, "disagree": 0, "too_close_to_tell": 2}, "on_each_pair's_order": {"agree": 0, "disagree": 0, "too_close_to_tell": 1}, "mean_difference": -0.05, "mean_absolute_difference_as_percent_of_the_mean_size": null, "mean_absolute_difference_in_changes_between_members_as_percent_of_their_mean_size": null}, "HSE06 against r²SCAN": {"on_each_member's_sign": {"agree": 0, "disagree": 0, "too_close_to_tell": 2}, "on_each_pair's_order": {"agree": 0, "disagree": 0, "too_close_to_tell": 1}, "mean_difference": -0.05, "mean_absolute_difference_as_percent_of_the_mean_size": null, "mean_absolute_difference_in_changes_between_members_as_percent_of_their_mean_size": null}}}, {"quantity": "the mean over a film of the Zn 2p shift of the most changed metal within 4 Å at charge +2, with the hole, in eV", "methods_and_checks": ["Plane-wave PAW DFT in VASP 6.6.1, with the potentials In_d, Ga_d_GW, Zn, O and H, at 450 eV, in a periodic amorphous cell of about 72 metal atoms, made self-consistent at the one k-point (¼, ¼, ¼). Each run begins with a rough one in PBEsol, which in a charged cell gives a BRMIX warning, as it starts from neutral atoms. Every run is a single point at a structure that r²SCAN relaxed in our DFT code, in a cell that a learned potential had quenched. A defect's structure is a minimum from a search about one site. It needn't be the lowest there, nor its charge the stable one. The cell has one defect for about 100 O, and a uniform background cancels any charge. Its O are matched to the perfect film's by the least movement, which also names any vacant site, and a distance from the defect is from the nearest of that site and its H. r²SCAN and LAK are meta-GGAs, and HSE06 is a screened hybrid. A shift is a core electron's binding energy, as XPS sees it, less its element's mean in the perfect cell. An initial-state shift has no hole, and is that of the depth of r²SCAN's 1s level, for the metals too. A shift with the hole comes from the cost in total energy of taking an electron from one atom's O 1s, In 3d, Ga 2p or Zn 2p shell and out of the cell, while the valence electrons relax, without spin, and the atoms and the other core electrons are held. That cost less the 1s level's depth is set against its mean over eight O, or two atoms of that metal, drawn at random from the perfect cell, and the difference is added to the initial-state shift. A defect's cell is aligned with the perfect one on the levels of the half of the atoms that lie furthest from the defect. The atoms described are any hydroxyl's O, the nearest metal to any H on metal and, where electrons are trapped, the nearby metal or pair of metals whose spheres gain most s electrons in r²SCAN. Beside an H, those must also match the metals that hold the electrons in our DFT code. If that leaves no O or no metal, the most changed one is added, which is that within 4 Å whose 1s level the defect moves most, up or down. In, Ga and Zn count as bonded to O within 2.65, 2.35 and 2.5 Å, and to H within 2.45, 2.2 and 2.25, and H to O within 1.3. An initial-state shift can have the wrong sign beside a defect: in our first 450 or so defects, r²SCAN's hole added 0.4 to 1.0 eV at a hydroxyl, and took 0.3 to 1.0 eV from a metal with trapped electrons, 0.2 ± 0.1 from a hydride's metal and 0.1 ± 0.2 from an O beside a vacancy. Beside a charged defect that was alone, with no free carriers, the shifts would be roughly 0.2 eV higher for each positive charge and lower for each negative one, which can be 100% of them, and that isn't added. The few drawn atoms leave the zero of the shifts with a hole unsure by about 0.04 eV, or 8% of a shift of 0.5 eV. In five defects' cells, a cutoff of 600 eV or four k-points moved r²SCAN's shifts by at most 0.01 eV, or 2% of their mean size. Between gases, such shifts were within about 5% of those of PySCF with all electrons, though each metal had only two or three gases. No larger cell was tried, and no second code has repeated a film. Against hydroxyls' measured O 1s shifts in eight crystalline hydroxides and oxyhydroxides, r²SCAN's were 14% (0.16 eV) off on average, mostly too small, which passes our bar of 25%. LAK's and HSE06's were 12% off. In amorphous InGaZnO₄, ZnGa₂O₄ and ZnAl₂O₄, seven separations of O 1s from a metal's line, less the same in that metal's own oxide, were 92% (0.23 eV) off in r²SCAN, which misses that bar, though the sources themselves scatter by 0.1 to 0.3 eV. The shifts of metal–metal bonds in GaSe and InSe had the right sign and were 33% too small, but are too few for a test. No shift at a vacancy or a hydride was checked. Sites with no such form, which can be most of them, give no value. Two sites that lead to one form count once, and a quantity is over those that have it in all its methods. The methods share their atoms, so they can agree on a difference that is only the sample's scatter."], "members": [{"member": "In:Ga:Zn = 2:1:3, cooled at 10 K/ps", "note": "Over 17 values, with a standard error of about 0.11. In 8, the form leaves a lasting rearrangement of the film. In 5, the form lies over another that a wider search found at its site.", "r²SCAN": 0.39, "LAK": 0.4}, {"member": "In:Ga:Zn = 5:1:3, cooled at 10 K/ps", "note": "Over 13 values, with a standard error of about 0.15. In 9, the form leaves a lasting rearrangement of the film. In 3, the form lies over another that a wider search found at its site."}]}, {"quantity": "the mean over a film of the change from the perfect film in the mean initial-state shift of the O within 4 Å of the defect at charge +2, in eV", "methods_and_checks": ["Plane-wave PAW DFT in VASP 6.6.1, with the potentials In_d, Ga_d_GW, Zn, O and H, at 450 eV, in a periodic amorphous cell of about 72 metal atoms, made self-consistent at the one k-point (¼, ¼, ¼). Each run begins with a rough one in PBEsol, which in a charged cell gives a BRMIX warning, as it starts from neutral atoms. Every run is a single point at a structure that r²SCAN relaxed in our DFT code, in a cell that a learned potential had quenched. A defect's structure is a minimum from a search about one site. It needn't be the lowest there, nor its charge the stable one. The cell has one defect for about 100 O, and a uniform background cancels any charge. Its O are matched to the perfect film's by the least movement, which also names any vacant site, and a distance from the defect is from the nearest of that site and its H. r²SCAN and LAK are meta-GGAs, and HSE06 is a screened hybrid. A shift is a core electron's binding energy, as XPS sees it, less its element's mean in the perfect cell. An initial-state shift has no hole, and is that of the depth of r²SCAN's 1s level, for the metals too. A shift with the hole comes from the cost in total energy of taking an electron from one atom's O 1s, In 3d, Ga 2p or Zn 2p shell and out of the cell, while the valence electrons relax, without spin, and the atoms and the other core electrons are held. That cost less the 1s level's depth is set against its mean over eight O, or two atoms of that metal, drawn at random from the perfect cell, and the difference is added to the initial-state shift. A defect's cell is aligned with the perfect one on the levels of the half of the atoms that lie furthest from the defect. The atoms described are any hydroxyl's O, the nearest metal to any H on metal and, where electrons are trapped, the nearby metal or pair of metals whose spheres gain most s electrons in r²SCAN. Beside an H, those must also match the metals that hold the electrons in our DFT code. If that leaves no O or no metal, the most changed one is added, which is that within 4 Å whose 1s level the defect moves most, up or down. In, Ga and Zn count as bonded to O within 2.65, 2.35 and 2.5 Å, and to H within 2.45, 2.2 and 2.25, and H to O within 1.3. An initial-state shift can have the wrong sign beside a defect: in our first 450 or so defects, r²SCAN's hole added 0.4 to 1.0 eV at a hydroxyl, and took 0.3 to 1.0 eV from a metal with trapped electrons, 0.2 ± 0.1 from a hydride's metal and 0.1 ± 0.2 from an O beside a vacancy. Beside a charged defect that was alone, with no free carriers, the shifts would be roughly 0.2 eV higher for each positive charge and lower for each negative one, which can be 100% of them, and that isn't added. The few drawn atoms leave the zero of the shifts with a hole unsure by about 0.04 eV, or 8% of a shift of 0.5 eV. In five defects' cells, a cutoff of 600 eV or four k-points moved r²SCAN's shifts by at most 0.01 eV, or 2% of their mean size. Between gases, such shifts were within about 5% of those of PySCF with all electrons, though each metal had only two or three gases. No larger cell was tried, and no second code has repeated a film. Against hydroxyls' measured O 1s shifts in eight crystalline hydroxides and oxyhydroxides, r²SCAN's were 14% (0.16 eV) off on average, mostly too small, which passes our bar of 25%. LAK's and HSE06's were 12% off. In amorphous InGaZnO₄, ZnGa₂O₄ and ZnAl₂O₄, seven separations of O 1s from a metal's line, less the same in that metal's own oxide, were 92% (0.23 eV) off in r²SCAN, which misses that bar, though the sources themselves scatter by 0.1 to 0.3 eV. The shifts of metal–metal bonds in GaSe and InSe had the right sign and were 33% too small, but are too few for a test. No shift at a vacancy or a hydride was checked. Sites with no such form, which can be most of them, give no value. Two sites that lead to one form count once, and a quantity is over those that have it in all its methods. The methods share their atoms, so they can agree on a difference that is only the sample's scatter."], "members": [{"member": "In:Ga:Zn = 2:1:3, cooled at 10 K/ps", "note": "Over 30 values, with a standard error of about 0.02. In 10, the form leaves a lasting rearrangement of the film. In 6, the form lies over another that a wider search found at its site.", "r²SCAN": 0.18}, {"member": "In:Ga:Zn = 5:1:3, cooled at 10 K/ps", "note": "Over 27 values, with a standard error of about 0.03. In 13, the form leaves a lasting rearrangement of the film. In 1, the form relaxes to another structure in HSE06. In 7, the form lies over another that a wider search found at its site.", "r²SCAN": 0.14}]}, {"quantity": "the mean over a film of the change from the perfect film in the mean initial-state shift of the O within 4 Å of the defect at charge 0, in eV", "methods_and_checks": ["Plane-wave PAW DFT in VASP 6.6.1, with the potentials In_d, Ga_d_GW, Zn, O and H, at 450 eV, in a periodic amorphous cell of about 72 metal atoms, made self-consistent at the one k-point (¼, ¼, ¼). Each run begins with a rough one in PBEsol, which in a charged cell gives a BRMIX warning, as it starts from neutral atoms. Every run is a single point at a structure that r²SCAN relaxed in our DFT code, in a cell that a learned potential had quenched. A defect's structure is a minimum from a search about one site. It needn't be the lowest there, nor its charge the stable one. The cell has one defect for about 100 O, and a uniform background cancels any charge. Its O are matched to the perfect film's by the least movement, which also names any vacant site, and a distance from the defect is from the nearest of that site and its H. r²SCAN and LAK are meta-GGAs, and HSE06 is a screened hybrid. A shift is a core electron's binding energy, as XPS sees it, less its element's mean in the perfect cell. An initial-state shift has no hole, and is that of the depth of r²SCAN's 1s level, for the metals too. A shift with the hole comes from the cost in total energy of taking an electron from one atom's O 1s, In 3d, Ga 2p or Zn 2p shell and out of the cell, while the valence electrons relax, without spin, and the atoms and the other core electrons are held. That cost less the 1s level's depth is set against its mean over eight O, or two atoms of that metal, drawn at random from the perfect cell, and the difference is added to the initial-state shift. A defect's cell is aligned with the perfect one on the levels of the half of the atoms that lie furthest from the defect. The atoms described are any hydroxyl's O, the nearest metal to any H on metal and, where electrons are trapped, the nearby metal or pair of metals whose spheres gain most s electrons in r²SCAN. Beside an H, those must also match the metals that hold the electrons in our DFT code. If that leaves no O or no metal, the most changed one is added, which is that within 4 Å whose 1s level the defect moves most, up or down. In, Ga and Zn count as bonded to O within 2.65, 2.35 and 2.5 Å, and to H within 2.45, 2.2 and 2.25, and H to O within 1.3. An initial-state shift can have the wrong sign beside a defect: in our first 450 or so defects, r²SCAN's hole added 0.4 to 1.0 eV at a hydroxyl, and took 0.3 to 1.0 eV from a metal with trapped electrons, 0.2 ± 0.1 from a hydride's metal and 0.1 ± 0.2 from an O beside a vacancy. Beside a charged defect that was alone, with no free carriers, the shifts would be roughly 0.2 eV higher for each positive charge and lower for each negative one, which can be 100% of them, and that isn't added. The few drawn atoms leave the zero of the shifts with a hole unsure by about 0.04 eV, or 8% of a shift of 0.5 eV. In five defects' cells, a cutoff of 600 eV or four k-points moved r²SCAN's shifts by at most 0.01 eV, or 2% of their mean size. Between gases, such shifts were within about 5% of those of PySCF with all electrons, though each metal had only two or three gases. No larger cell was tried, and no second code has repeated a film. Against hydroxyls' measured O 1s shifts in eight crystalline hydroxides and oxyhydroxides, r²SCAN's were 14% (0.16 eV) off on average, mostly too small, which passes our bar of 25%. LAK's and HSE06's were 12% off. In amorphous InGaZnO₄, ZnGa₂O₄ and ZnAl₂O₄, seven separations of O 1s from a metal's line, less the same in that metal's own oxide, were 92% (0.23 eV) off in r²SCAN, which misses that bar, though the sources themselves scatter by 0.1 to 0.3 eV. The shifts of metal–metal bonds in GaSe and InSe had the right sign and were 33% too small, but are too few for a test. No shift at a vacancy or a hydride was checked. Sites with no such form, which can be most of them, give no value. Two sites that lead to one form count once, and a quantity is over those that have it in all its methods. The methods share their atoms, so they can agree on a difference that is only the sample's scatter."], "members": [{"member": "In:Ga:Zn = 2:1:3, cooled at 10 K/ps", "note": "Over 27 values, with a standard error of about 0.02. In 5, the form leaves a lasting rearrangement of the film. In 7, the form is shallow in r²SCAN, and may ionise in a larger cell.", "r²SCAN": 0.04}, {"member": "In:Ga:Zn = 5:1:3, cooled at 10 K/ps", "note": "Over 21 values, with a standard error of about 0.02. In 5, the form is shallow in r²SCAN, and may ionise in a larger cell. In 3, the form relaxes to another structure in HSE06.", "r²SCAN": 0.01}]}, {"quantity": "the mean over a film of the change from the perfect film in the number of the cell's O with an initial-state shift of over +0.8 eV at charge +2", "methods_and_checks": ["Plane-wave PAW DFT in VASP 6.6.1, with the potentials In_d, Ga_d_GW, Zn, O and H, at 450 eV, in a periodic amorphous cell of about 72 metal atoms, made self-consistent at the one k-point (¼, ¼, ¼). Each run begins with a rough one in PBEsol, which in a charged cell gives a BRMIX warning, as it starts from neutral atoms. Every run is a single point at a structure that r²SCAN relaxed in our DFT code, in a cell that a learned potential had quenched. A defect's structure is a minimum from a search about one site. It needn't be the lowest there, nor its charge the stable one. The cell has one defect for about 100 O, and a uniform background cancels any charge. Its O are matched to the perfect film's by the least movement, which also names any vacant site, and a distance from the defect is from the nearest of that site and its H. r²SCAN and LAK are meta-GGAs, and HSE06 is a screened hybrid. A shift is a core electron's binding energy, as XPS sees it, less its element's mean in the perfect cell. An initial-state shift has no hole, and is that of the depth of r²SCAN's 1s level, for the metals too. A shift with the hole comes from the cost in total energy of taking an electron from one atom's O 1s, In 3d, Ga 2p or Zn 2p shell and out of the cell, while the valence electrons relax, without spin, and the atoms and the other core electrons are held. That cost less the 1s level's depth is set against its mean over eight O, or two atoms of that metal, drawn at random from the perfect cell, and the difference is added to the initial-state shift. A defect's cell is aligned with the perfect one on the levels of the half of the atoms that lie furthest from the defect. The atoms described are any hydroxyl's O, the nearest metal to any H on metal and, where electrons are trapped, the nearby metal or pair of metals whose spheres gain most s electrons in r²SCAN. Beside an H, those must also match the metals that hold the electrons in our DFT code. If that leaves no O or no metal, the most changed one is added, which is that within 4 Å whose 1s level the defect moves most, up or down. In, Ga and Zn count as bonded to O within 2.65, 2.35 and 2.5 Å, and to H within 2.45, 2.2 and 2.25, and H to O within 1.3. An initial-state shift can have the wrong sign beside a defect: in our first 450 or so defects, r²SCAN's hole added 0.4 to 1.0 eV at a hydroxyl, and took 0.3 to 1.0 eV from a metal with trapped electrons, 0.2 ± 0.1 from a hydride's metal and 0.1 ± 0.2 from an O beside a vacancy. Beside a charged defect that was alone, with no free carriers, the shifts would be roughly 0.2 eV higher for each positive charge and lower for each negative one, which can be 100% of them, and that isn't added. The few drawn atoms leave the zero of the shifts with a hole unsure by about 0.04 eV, or 8% of a shift of 0.5 eV. In five defects' cells, a cutoff of 600 eV or four k-points moved r²SCAN's shifts by at most 0.01 eV, or 2% of their mean size. Between gases, such shifts were within about 5% of those of PySCF with all electrons, though each metal had only two or three gases. No larger cell was tried, and no second code has repeated a film. Against hydroxyls' measured O 1s shifts in eight crystalline hydroxides and oxyhydroxides, r²SCAN's were 14% (0.16 eV) off on average, mostly too small, which passes our bar of 25%. LAK's and HSE06's were 12% off. In amorphous InGaZnO₄, ZnGa₂O₄ and ZnAl₂O₄, seven separations of O 1s from a metal's line, less the same in that metal's own oxide, were 92% (0.23 eV) off in r²SCAN, which misses that bar, though the sources themselves scatter by 0.1 to 0.3 eV. The shifts of metal–metal bonds in GaSe and InSe had the right sign and were 33% too small, but are too few for a test. No shift at a vacancy or a hydride was checked. Sites with no such form, which can be most of them, give no value. Two sites that lead to one form count once, and a quantity is over those that have it in all its methods. The methods share their atoms, so they can agree on a difference that is only the sample's scatter."], "members": [{"member": "In:Ga:Zn = 2:1:3, cooled at 10 K/ps", "note": "Over 30 values, with a standard error of about 0.20. In 10, the form leaves a lasting rearrangement of the film. In 6, the form lies over another that a wider search found at its site.", "r²SCAN": 0.73}, {"member": "In:Ga:Zn = 5:1:3, cooled at 10 K/ps", "note": "Over 27 values, with a standard error of about 0.16. In 13, the form leaves a lasting rearrangement of the film. In 1, the form relaxes to another structure in HSE06. In 7, the form lies over another that a wider search found at its site.", "r²SCAN": 0.04}]}, {"quantity": "the mean over a film of the change from the perfect film in the number of the cell's O with an initial-state shift of over +0.8 eV at charge 0", "methods_and_checks": ["Plane-wave PAW DFT in VASP 6.6.1, with the potentials In_d, Ga_d_GW, Zn, O and H, at 450 eV, in a periodic amorphous cell of about 72 metal atoms, made self-consistent at the one k-point (¼, ¼, ¼). Each run begins with a rough one in PBEsol, which in a charged cell gives a BRMIX warning, as it starts from neutral atoms. Every run is a single point at a structure that r²SCAN relaxed in our DFT code, in a cell that a learned potential had quenched. A defect's structure is a minimum from a search about one site. It needn't be the lowest there, nor its charge the stable one. The cell has one defect for about 100 O, and a uniform background cancels any charge. Its O are matched to the perfect film's by the least movement, which also names any vacant site, and a distance from the defect is from the nearest of that site and its H. r²SCAN and LAK are meta-GGAs, and HSE06 is a screened hybrid. A shift is a core electron's binding energy, as XPS sees it, less its element's mean in the perfect cell. An initial-state shift has no hole, and is that of the depth of r²SCAN's 1s level, for the metals too. A shift with the hole comes from the cost in total energy of taking an electron from one atom's O 1s, In 3d, Ga 2p or Zn 2p shell and out of the cell, while the valence electrons relax, without spin, and the atoms and the other core electrons are held. That cost less the 1s level's depth is set against its mean over eight O, or two atoms of that metal, drawn at random from the perfect cell, and the difference is added to the initial-state shift. A defect's cell is aligned with the perfect one on the levels of the half of the atoms that lie furthest from the defect. The atoms described are any hydroxyl's O, the nearest metal to any H on metal and, where electrons are trapped, the nearby metal or pair of metals whose spheres gain most s electrons in r²SCAN. Beside an H, those must also match the metals that hold the electrons in our DFT code. If that leaves no O or no metal, the most changed one is added, which is that within 4 Å whose 1s level the defect moves most, up or down. In, Ga and Zn count as bonded to O within 2.65, 2.35 and 2.5 Å, and to H within 2.45, 2.2 and 2.25, and H to O within 1.3. An initial-state shift can have the wrong sign beside a defect: in our first 450 or so defects, r²SCAN's hole added 0.4 to 1.0 eV at a hydroxyl, and took 0.3 to 1.0 eV from a metal with trapped electrons, 0.2 ± 0.1 from a hydride's metal and 0.1 ± 0.2 from an O beside a vacancy. Beside a charged defect that was alone, with no free carriers, the shifts would be roughly 0.2 eV higher for each positive charge and lower for each negative one, which can be 100% of them, and that isn't added. The few drawn atoms leave the zero of the shifts with a hole unsure by about 0.04 eV, or 8% of a shift of 0.5 eV. In five defects' cells, a cutoff of 600 eV or four k-points moved r²SCAN's shifts by at most 0.01 eV, or 2% of their mean size. Between gases, such shifts were within about 5% of those of PySCF with all electrons, though each metal had only two or three gases. No larger cell was tried, and no second code has repeated a film. Against hydroxyls' measured O 1s shifts in eight crystalline hydroxides and oxyhydroxides, r²SCAN's were 14% (0.16 eV) off on average, mostly too small, which passes our bar of 25%. LAK's and HSE06's were 12% off. In amorphous InGaZnO₄, ZnGa₂O₄ and ZnAl₂O₄, seven separations of O 1s from a metal's line, less the same in that metal's own oxide, were 92% (0.23 eV) off in r²SCAN, which misses that bar, though the sources themselves scatter by 0.1 to 0.3 eV. The shifts of metal–metal bonds in GaSe and InSe had the right sign and were 33% too small, but are too few for a test. No shift at a vacancy or a hydride was checked. Sites with no such form, which can be most of them, give no value. Two sites that lead to one form count once, and a quantity is over those that have it in all its methods. The methods share their atoms, so they can agree on a difference that is only the sample's scatter."], "members": [{"member": "In:Ga:Zn = 2:1:3, cooled at 10 K/ps", "note": "Over 27 values, with a standard error of about 0.15. In 5, the form leaves a lasting rearrangement of the film. In 7, the form is shallow in r²SCAN, and may ionise in a larger cell.", "r²SCAN": 0.37}, {"member": "In:Ga:Zn = 5:1:3, cooled at 10 K/ps", "note": "Over 21 values, with a standard error of about 0.22. In 5, the form is shallow in r²SCAN, and may ionise in a larger cell. In 3, the form relaxes to another structure in HSE06.", "r²SCAN": -0.14}]}]}